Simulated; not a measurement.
{"property": "capture of carriers at a defect's level", "host": "silicon", "formula": "Si", "space_group": "Fd-3m", "defect": "Sn on a site of Si next to Te on a site of Si", "symbol": "Sn_Si–Te_Si", "level": "(+2/+1)", "series": ["Capture at the levels of Sn_Si–Te_Si in silicon", "Capture at the (+2/+1) level of Sn_Si in silicon, alone and with a neighbouring defect", "Capture at the (+2/+1) level of Te_Si in silicon, alone and with a neighbouring defect"], "method": "Every value is calculated by DFT, and not measured, in our plane-wave PAW DFT code. Each is under its method's name: the screened hybrid HSE06; DD-r²SCAN, which is r²SCAN with a share of 1/ε∞ = 0.089 of unscreened exact exchange; the middle-range hybrid HISS; or plain r²SCAN, whose gap is too narrow. The cell has 216 sites, on r²SCAN's lattice, with a shifted 2×2×2 k-mesh and smooth cutoffs centred on 300 eV (HSE06, DD-r²SCAN, HISS and r²SCAN). Each charge's start came from a search of many sites, shapes and spins in r²SCAN and HSE06, on an earlier build. HSE06 relaxed those starts. To find two states that a downhill path joins, one charge's structure is then given the other charge and relaxed. Each method relaxed both states at those spins, and followed each along the line through the minima, with closed shells kept unpolarised. Lower electronic states were searched for at both minima's structures, and not at the other points. The points take a looser SCF tolerance than the default, which moved a test's energy by under 0.2 meV. Where the carrier leaves its orbital on the defect, the difference of the two curves is extended as a straight line. Levels have Kumagai and Oba's correction (Phys. Rev. B 89, 195205), and count from that method's own band edges. Cross-sections follow Alkauskas, Yan and Van de Walle (Phys. Rev. B 90, 075202), on each method's anharmonic curves. All take HSE06's electron–phonon coupling with the bands within 26 meV of the edge, uncorrected for the cell's charge, and a point charge's Sommerfeld factor at HSE06's harmonic mean mass. That analysis is by our own code. There is no spin–orbit coupling, dispersion term, vibrational entropy or narrowing of the gap by vibrations.", "lab_check": {"result": "This kind missed most of the marks that were set before it was compared with measurements. Only its levels passed. The figures are HSE06's, mostly for Si, Ge and GaN, and no gate oxide or silicon nitride was checked.", "levels": "Passed in HSE06 and DD-r²SCAN, and missed in the other two. 55 of 57 were found, and missed by 0.13 eV on average (10% of the gap), and by up to 0.67. DD-r²SCAN's missed by 0.13, HISS's by 0.18 and r²SCAN's by 0.28. Differences within a host missed by 0.14 eV, which is 90% of their mean size, though those over 0.2 eV had the right sign in 93% of pairs. The only three in oxides (Ga₂O₃ and ZnO) were all about 0.4 eV too shallow (34 to 71% of their depth). HSE06's gaps of GaN and AlN are 8% too narrow, and the other hybrids' 5 to 16% too wide. Oxides' gaps may be further off.", "relaxation_energies": "Missed. 20 were too large by 0.17 eV on average (53% of the measured mean), as an offset and not a factor, and the other hybrids' were larger still. In GaN about 0.07 eV of that comes from how the measured ones are defined. Changes within a host were good to 28%, and those over 0.1 eV had the right sign in 96% of pairs. Ten phonon energies were 37% too low, largely as they leave out the ions beyond the cell.", "light": "Missed. All 16 energies were too low, by 0.45 eV on average (17%; DD-r²SCAN's missed by 12% and HISS's by 11%) and by up to 1.3 in ZnO, though changes over 0.2 eV within a host all had the right sign. Ten widths in GaN were within 11% on average, but their order was unreliable.", "cross_sections": "Missed badly. 30 of 44 got a value. The 16 that release under three times their relaxation energy were off by a median factor of 10, and by up to 10⁵. The other 14 were off by a median factor of about 6,000, and by up to 10¹⁰ or more, nearly all too low, as were all 7 at attractive centres.", "barriers": "Missed. The cross-sections' own had a value for only 11, which missed by 0.02 eV on average, or as much as their size. Of the 16 classical barriers on the curves, 8 were under 0.1 eV, and the rest were 0.12 to 2.3 eV. So a high barrier or a small cross-section here doesn't show that the real capture is slow."}, "known_error": "A random sample, of 69 levels of 25 defects, was repeated in HSE06 in a cell about twice as large, at one k-point. In gaps over 2 eV the levels moved by 0.3% of the gap on average, the relaxation energies by 1.5% of their mean and the barriers by 5% of theirs. In narrower gaps those were 1.3%, 7% and 27%, the last mostly in a few cases. Cross-sections typically moved under twofold, but at worst by over 10⁵ (in Ge). By the later, fuller set of those repeats, about one in nine distances between the minima, and one in seven Huang–Rhys factors, moved by 10% or more. Searching 26 crossings in all coordinates changed their barriers by about 20% of their mean, and lowered 5 by over 0.1 eV. In a small cell, VASP's HSE06 repeated 172 sums of the two relaxation energies to 0.3% of their mean in the wider gaps, and to 0.5% in the narrower. In one more it ended in another electronic state, and was 55% higher. A barrier that rests on an extended curve is rough. Searching 61 defects again, with three times the random moves, found a lower state at 7 of their 183 stable charges (4%).", "definitions": "Q is the mass-weighted distance along the straight line from the higher charge's minimum (x = 0) to the lower's (x = 1). A charge's relaxation energy is its energy at the other's structure above its own minimum. Its phonon energy is from the cell's curvature along Q about that minimum, and its Huang–Rhys factor counts the phonons in its relaxation. A barrier on the curves is the least classical energy at which the two states meet, with the carrier at its band's edge. Tunnelling or a crossing off the line can make a real activation energy far lower, and a repulsive centre's field adds to it. Marcus's is (released − λ)²/4λ, for the mean relaxation energy λ, where the two are within twofold. A capture is inverted if it releases more than the final charge's relaxation energy. Light's energies are vertical ones, between the level and that band's edge. They're given where they lie in the gap and both charges keep the carrier on the defect, and don't show that it glows. A width is at half height, for a Gaussian. It takes one vibration along the line for all those in the cell, and so is narrower than they would give wherever soft and stiff ones both take part. A cross-section is for direct capture by many phonons alone, into one final structure, and is the coefficient over √(3kT/m), with the density-of-states mass. It leaves out capture through excited or hydrogen-like states, other vibrations, Auger capture and light, so a real one can be far larger. The carrier is taken to be in its band, though many oxides trap holes by themselves. A host's atom between the sites, with an empty site beside it, has sometimes just swung aside by about 1 Å, with its bonds whole. A small v is a vacancy.", "notes_with_values_in_HSE06_unless_they_name_another_method": ["Some of these results are doubtful; see the notes after them."], "band_gap_eV": {"HSE06": 1.14, "DD-r²SCAN": 1.15, "HISS": 1.42, "r²SCAN": 0.77}, "level_above_valence_band_eV": {"HSE06": 0.77, "DD-r²SCAN": 0.71, "HISS": 1.04, "r²SCAN": 0.43}, "distance_between_the_minima_u½Å": {"HSE06": 0.82, "DD-r²SCAN": 0.99, "HISS": 0.77, "r²SCAN": 0.76}, "longest_move_of_an_atom_Å": {"HSE06": 0.05, "DD-r²SCAN": 0.05, "HISS": 0.05, "r²SCAN": 0.04}, "states": [{"charge": 2, "net_spin_μB": 0, "structure_in_HSE06": "One Sn lies 0.33 Å from a 4-fold site of Si, with 3 Si at 2.52 Å and 1 Te at 2.83 Å. One Te lies on a 4-fold site of Si, with 3 Si at 2.60 Å and 1 Sn at 2.83 Å. Those two atoms are 2.83 Å apart.", "relaxation_energy_eV": {"HSE06": 0.03, "DD-r²SCAN": 0.04, "HISS": 0.04, "r²SCAN": 0.03}, "phonon_energy_meV": {"HSE06": 21, "DD-r²SCAN": 19, "HISS": 23, "r²SCAN": 21}, "Huang_Rhys_factor": {"HSE06": 1.7, "DD-r²SCAN": 2.2, "HISS": 1.6, "r²SCAN": 1.4}}, {"charge": 1, "net_spin_μB": 1, "structure_in_HSE06": "One Sn lies on a 4-fold site of Si, with 3 Si at 2.52 Å and 1 Te at 2.83 Å. One Te lies on a 4-fold site of Si, with 3 Si at 2.63 Å and 1 Sn at 2.83 Å. Those two atoms are 2.83 Å apart.", "relaxation_energy_eV": {"HSE06": 0.03, "DD-r²SCAN": 0.03, "HISS": 0.03, "r²SCAN": 0.03}, "phonon_energy_meV": {"HSE06": 19, "DD-r²SCAN": 17, "HISS": 20, "r²SCAN": 19}, "Huang_Rhys_factor": {"HSE06": 1.5, "DD-r²SCAN": 2.0, "HISS": 1.5, "r²SCAN": 1.3}}], "electron_capture": {"reaction": "Sn_Si–Te_Si(+2) + e⁻ → Sn_Si–Te_Si(+1)", "centre": "attractive", "energy_released_eV": {"HSE06": 0.37, "DD-r²SCAN": 0.44, "HISS": 0.37, "r²SCAN": 0.34}, "barrier_on_the_curves_eV": {"HSE06": "not found, as the level stops moving", "DD-r²SCAN": "not found, as the level stops moving", "HISS": "not found, as too few points count", "r²SCAN": "not found, as the level stops moving"}, "Marcus's_barrier_eV": {"HSE06": 0.92, "DD-r²SCAN": 1.06, "HISS": 0.89, "r²SCAN": 0.89}, "emitted_light_eV": {"HSE06": 0.34, "DD-r²SCAN": 0.41, "HISS": 0.35, "r²SCAN": 0.32}, "its_width_at_0_K_eV": {"HSE06": 0.05, "DD-r²SCAN": 0.05, "HISS": 0.05, "r²SCAN": 0.05}, "absorbed_light_that_frees_the_carrier_eV": {"HSE06": 0.4, "DD-r²SCAN": 0.48, "HISS": 0.41, "r²SCAN": 0.37}, "no_cross_section": "The curves give none."}, "hole_capture": {"reaction": "Sn_Si–Te_Si(+1) + h⁺ → Sn_Si–Te_Si(+2)", "centre": "repulsive", "energy_released_eV": {"HSE06": 0.77, "DD-r²SCAN": 0.71, "HISS": 1.04, "r²SCAN": 0.43}, "barrier_on_the_curves_eV": {"HSE06": 2.44, "DD-r²SCAN": 1.84, "HISS": "over 2.5", "r²SCAN": 0.77}, "Marcus's_barrier_eV": {"HSE06": "over 2.5", "DD-r²SCAN": "over 2.5", "HISS": "over 2.5", "r²SCAN": 1.49}, "emitted_light_eV": {"HSE06": 0.73, "DD-r²SCAN": 0.66, "HISS": 1.01, "r²SCAN": 0.4}, "its_width_at_0_K_eV": {"HSE06": 0.07, "DD-r²SCAN": 0.07, "HISS": 0.07, "r²SCAN": 0.06}, "absorbed_light_that_frees_the_carrier_eV": {"HSE06": 0.8, "DD-r²SCAN": 0.74, "HISS": 1.07, "r²SCAN": 0.46}, "doubts_on_the_cross_section": "In HSE06 the capture releases over three times its relaxation energy, where one vibration gives far too little, and other routes usually take over.", "direct_multiphonon_cross_section_at_300_K_cm²": {"HSE06": "under 1e-24", "DD-r²SCAN": "under 1e-24", "HISS": "under 1e-24", "r²SCAN": "under 1e-24"}, "in_HSE06": {"coupling_eV_per_u½Å": 0.0007, "coupling_taken_at": "Sn_Si–Te_Si(+2)", "Sommerfeld_factor_at_300_K": 0.042}}, "agreement_between_methods": {"the_level_lies": {"in the gap's upper half": "HSE06, DD-r²SCAN, HISS and r²SCAN"}, "the_electron's_capture_is": {"inverted": "HSE06, DD-r²SCAN, HISS and r²SCAN"}, "the_hole's_capture_is": {"inverted": "HSE06, DD-r²SCAN, HISS and r²SCAN"}, "range_of_λ_among_the_hybrids_as_percent_of_its_mean": 21}, "atoms_in_HSE06": {"orbital_that_takes_the_carrier": "By Löwdin's projections at x = 0.5 and one k-point, which can make like atoms differ, it has 10% on Si4 (mostly p), 10% on Si6 (mostly p), 8% on Si5 (mostly p), 8% on Te1 (mostly s) and 6% on Sn1 (mostly p), and 23% on the half of the atoms that is furthest from the defect.", "bonds_and_near_distances_that_change_most_Å_from_+2_to_+1": ["Si5–Te1 2.598 → 2.632", "Si4–Te1 2.598 → 2.632", "Si6–Te1 2.598 → 2.631", "Si5–Si7 2.351 → 2.335", "Si4–Si9 2.351 → 2.335", "Si4–Si8 2.351 → 2.335"], "columns": "atom | place at x = 0, in Å from the defect's middle | move to x = 1, in Å | moments at x = 0 and 1, in μB", "nearest_atoms": ["Sn1 | -0.82 0.82 0.82 | 0.02 -0.02 -0.02 | 0.00 0.03", "Te1 | 0.82 -0.82 -0.82 | 0.02 -0.02 -0.02 | 0.00 0.04", "Si1 | -2.13 -0.89 2.13 | 0.01 0.00 -0.01 | 0.00 0.01", "Si2 | -2.13 2.13 -0.89 | 0.01 -0.01 0.00 | 0.00 0.01", "Si3 | 0.89 2.13 2.13 | 0.00 -0.01 -0.01 | 0.00 0.01", "Si4 | 2.27 0.78 -2.27 | 0.02 0.04 -0.02 | 0.00 0.08", "Si5 | 2.27 -2.27 0.78 | 0.02 -0.02 0.04 | 0.00 0.08", "Si6 | -0.78 -2.27 -2.27 | -0.04 -0.02 -0.02 | 0.00 0.08", "Si7 | 0.71 -3.50 2.03 | 0.00 0.00 0.01 | 0.00 0.01", "Si8 | 3.50 2.03 -0.71 | 0.00 0.01 0.00 | 0.00 0.01", "Si9 | 0.71 2.03 -3.50 | 0.00 0.01 0.00 | 0.00 0.01"]}, "curves_in_HSE06": {"columns": "x | Q in u½Å | the cell's energy in eV above its own minimum, of Sn_Si–Te_Si(+2) | of Sn_Si–Te_Si(+1). Brackets mark a point that the curve leaves out, as one charge's electrons are changing their state there or before it, and a dash one that wasn't obtained.", "points": ["-8.19 | -6.71 | 2.599 | –", "-6.06 | -4.96 | 1.405 | (1.550)", "-4.03 | -3.30 | 0.609 | 0.752", "-1.99 | -1.63 | 0.145 | 0.255", "0.00 | 0.00 | 0.000 | 0.028", "0.25 | 0.20 | 0.002 | 0.016", "0.50 | 0.41 | 0.009 | 0.007", "0.75 | 0.61 | 0.020 | 0.002", "1.00 | 0.82 | 0.035 | 0.000", "3.21 | 2.63 | 0.346 | 0.139", "5.60 | 4.58 | 1.004 | 0.597", "8.07 | 6.61 | 1.987 | 1.386", "10.79 | 8.83 | 3.361 | 2.575"]}, "host_crystal": {"primitive_cell_Å": ["0.0000 2.7221 -2.7221", "-2.7221 -2.7221 0.0000", "0.0000 2.7221 2.7221"], "supercell_matrix": [[-3, -6, -3], [-3, 0, 3], [-3, 0, -3]], "nearest_image_Å": 16.3, "means_over_directions_in_HSE06": {"optical_permittivity": 11.22, "static_permittivity": 11.2}, "masses_of_one_band_and_valley_in_HSE06": {"electron": {"density_of_states": 0.32, "harmonic_mean": 0.26}, "hole": {"density_of_states": 0.57, "harmonic_mean": 0.22}}}, "notes_on_the_results": {"notes_with_values_in_HSE06_unless_they_name_another_method": ["In HSE06, DD-r²SCAN and r²SCAN the level stops moving along the line before it reaches the conduction band. An excited state, which an extended curve may follow, or other motions could still take it there, so this doesn't show that electrons are captured slowly.", "In r²SCAN the carrier's orbital reaches across much of the cell, so its values may depend on the cell's size."]}, "run_times": ["HSE06 relaxation and search for lower electronic states in our DFT code, 3 runs (216 atoms): 26 to 37 s each on one H100.", "HSE06 in our DFT code: both charges' relaxations, the points of both curves, and the searches for lower electronic states (216 atoms): 287 s on one H100.", "HSE06 relaxation of the perfect supercell, and band edges in the primitive cell, in our DFT code (216 atoms): 23 s on one H200.", "HSE06 electron–phonon couplings with the band edges in our DFT code (216 atoms): 241 s on one H100.", "DD-r²SCAN in our DFT code: both charges' relaxations, the points of both curves, and the searches for lower electronic states (216 atoms): 340 s on one H100.", "DD-r²SCAN relaxation of the perfect supercell, and band edges in the primitive cell, in our DFT code (216 atoms): 19 s on one H200.", "HISS in our DFT code: both charges' relaxations, the points of both curves, and the searches for lower electronic states (216 atoms): 355 s on one H100.", "HISS relaxation of the perfect supercell, and band edges in the primitive cell, in our DFT code (216 atoms): 29 s on one H100.", "r²SCAN in our DFT code: both charges' relaxations, the points of both curves, and the searches for lower electronic states (216 atoms): 2,235 s on 32 vCPUs (AMD EPYC 9755).", "r²SCAN relaxation of the perfect supercell, and band edges in the primitive cell, in our DFT code (216 atoms): 36 s on 32 vCPUs (AMD EPYC)."]}